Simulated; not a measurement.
{"material": "amorphous SiO₂/largely crystalline HfO₂ with an oxide layer of Li", "family": "dipole layers between amorphous silica and largely crystalline hafnia", "design": {"dopant": "Li", "codopant": null, "share": 50}, "added_cations_1e14_per_cm2": {"Li": 7.26}, "method": "Learned potentials made this structure. NEP89 quenched the two films, and PET-MAD relaxed them, and then, with every mass set to 25 u, melted the middle of the stack at 5000 K, held it at 3200 K for 4.5 ps, cooled it to 1400 K in 9 ps and then to 100 K, and relaxed it. r²SCAN at 500 eV (PAW, Γ point, dipole correction) then relaxed it for up to 12 steps, towards 0.12 eV/Å. Atoms tagged 0 stayed where the potentials put them, and those tagged 2 moved as one body. The undoped stacks' and crystalline oxides' values were calculated beforehand in the DFT code, with the same PAW files. A threshold shift is the vacuum step of a blank, which is the same stack with a layer of HfO₂, less this stack's.", "check_against_measurements": "This method missed its check: for six elements, differences between mean shifts were 0.32 V off, where 0.25 was allowed and predicting no change gives 0.44. That supports a large change's direction, and not its size. The other quantities are unchecked. No measured shift was compared for Li.", "limits": "There is no silicon channel, gate metal or fixed charge, and the layer was put at the interface by hand. The potentials have no explicit long-range electrostatics. PET-MAD's energies favour large dipoles more than r²SCAN's do, so it probably exaggerates differences between layers. The slab's free faces can set its gap. The melt's height is fixed by an assumed volume for each oxide, which the added thickness mostly repeats.", "note": "This is one small glass. Its step scatters from glass to glass by 0.6 to 1.2 V, depending on the layer, so only the mean of many is a prediction. A state's shares are as the DFT code divides it among the atoms, and another division would give other shares.", "zero_of_the_shifts": "The blank only adds HfO₂ to HfO₂, which should shift nothing, yet its vacuum step lies 0.26 ± 0.05 V from that of the stack with no layer, for an unknown cause. So the zero of these shifts is unsure by about that much, and those from the blank were mostly more negative than the measured ones.", "threshold_shift_of_all_cells_V": {"mean": -0.852, "standard_error": 0.079, "cells": 126, "mean_from_the_stack_with_no_layer": -0.586}, "r2SCAN": {"vacuum_step_hafnia_less_silica_eV": -1.553, "slab_gap_eV": 3.621, "highest_filled_state_shares": {"Si": 0.02, "O": 0.94, "Hf": 0.0, "Li": 0.04}, "lowest_empty_state_shares": {"Si": 0.0, "O": 0.39, "Hf": 0.61, "Li": 0.0}, "threshold_shift_V": -0.529, "largest_force_left_eV_per_angstrom": 0.269, "dopants": {"Li": {"effective_coordination_number": 3.02, "oxygen_bond_angstrom": 1.943, "share_of_its_oxygens_on_Si": 0.59, "share_of_its_oxygens_on_Hf": 0.64}}, "Si_O_Si_bridges": 43, "oxygens_on_one_Si": 10, "O_O_bonds": 0}, "structure_from_the_learned_potentials": {"cell_angstrom": [10.5, 10.5, 27.0], "elements": "Si Si Si O O Si O Si O O O O O Si O Si O Si O O O Si O O Si O O O O O Si Si Si O Si Si O Si O O O O Si O Si O O O O O Si Si O O O Si Si O O O Si O O Si O O O O O O O O Hf O O O Hf O O O O O O O O O O O Hf Hf O O O O Hf O Hf Hf Hf Hf Hf O O O O Hf O Hf O Hf Hf O O O O Hf O O Hf O Hf Hf Hf O O Hf Hf O Hf Hf O O O O Hf O O O O O O O O O Li Li Li Li O O O Li Li O Li Li", "tags": "100000100111101010100010000011111100110000011010001111111110111101101000122212212212222111111221112121211212122211211122211221112212212111221221111111111111", "positions_angstrom": [[1.984, 4.441, 13.924], [4.351, 6.326, 8.598], [2.448, 8.462, 7.749], [2.838, 4.144, 5.909], [7.627, 9.33, 5.051], [5.653, 1.527, 7.498], [5.583, 0.296, 8.554], [7.677, 0.293, 5.745], [6.146, 0.677, 6.179], [10.17, 1.906, 11.828], [7.942, 8.729, 11.797], [3.994, 6.443, 10.153], [2.062, 6.072, 13.705], [7.079, 5.138, 5.851], [9.058, 1.098, 9.484], [1.261, 4.443, 6.158], [2.434, 3.46, 9.902], [0.442, 7.311, 6.099], [4.526, 9.131, 10.372], [1.574, 8.473, 6.365], [0.241, 3.421, 5.357], [9.214, 2.897, 5.674], [7.959, 6.28, 12.566], [8.537, 1.519, 5.014], [8.112, 7.9, 5.681], [5.745, 7.101, 8.439], [7.882, 7.853, 7.302], [10.353, 6.924, 7.55], [10.429, 3.97, 10.307], [3.328, 3.625, 13.526], [0.413, 7.132, 9.105], [10.267, 0.93, 10.566], [7.341, 7.255, 11.459], [1.419, 5.958, 9.63], [7.291, 6.694, 8.291], [4.309, 4.074, 6.587], [4.933, 1.537, 13.52], [3.384, 1.924, 13.461], [3.362, 9.729, 8.097], [4.557, 2.524, 6.899], [8.149, 4.062, 5.289], [8.451, 0.153, 7.163], [8.473, 1.536, 8.031], [9.967, 7.537, 10.267], [4.275, 10.282, 9.291], [7.405, 5.312, 7.443], [1.44, 8.428, 9.012], [3.285, 7.091, 7.663], [7.002, 2.208, 8.101], [9.685, 7.836, 5.247], [4.339, 7.699, 11.108], [10.156, 3.506, 11.856], [7.619, 6.749, 9.9], [2.57, 1.703, 12.033], [8.636, 3.854, 12.216], [8.06, 4.846, 13.352], [2.211, 7.656, 13.406], [1.176, 1.181, 9.816], [9.244, 5.009, 14.451], [4.376, 4.826, 8.022], [2.479, 1.926, 10.458], [5.735, 7.346, 11.826], [2.576, 1.203, 14.639], [1.202, 4.387, 9.386], [0.984, 4.418, 7.778], [3.748, 1.181, 9.85], [3.017, 7.882, 12.012], [9.368, 2.627, 7.272], [6.712, 4.513, 14.102], [7.318, 6.586, 5.116], [1.026, 5.926, 5.521], [5.529, 4.662, 5.661], [1.14, 10.181, 17.886], [3.706, 6.392, 20.163], [6.193, 1.145, 21.922], [3.706, 9.891, 20.165], [6.138, 2.891, 17.692], [6.235, 6.392, 19.965], [0.988, 6.388, 19.986], [4.997, 4.718, 18.324], [6.192, 4.643, 21.92], [3.393, 1.138, 21.983], [5.41, 1.062, 18.274], [8.633, 8.139, 21.986], [0.947, 4.638, 21.942], [6.193, 8.148, 21.915], [8.962, 2.885, 20.171], [8.099, 10.073, 16.881], [6.348, 9.753, 17.816], [3.985, 8.174, 16.332], [5.045, 8.094, 18.249], [10.202, 4.701, 18.277], [5.088, 6.297, 16.189], [6.235, 9.898, 19.961], [2.244, 6.389, 21.566], [8.96, 8.21, 14.654], [1.068, 6.281, 17.92], [9.032, 4.78, 16.444], [10.08, 1.136, 20.466], [9.122, 1.093, 16.008], [7.486, 9.89, 21.55], [2.743, 9.407, 17.143], [0.989, 9.89, 19.985], [4.711, 3.114, 16.285], [2.251, 4.48, 18.117], [2.244, 2.887, 21.565], [7.781, 6.494, 16.27], [10.077, 4.636, 20.468], [7.595, 8.046, 18.158], [7.485, 6.389, 21.552], [2.244, 9.889, 21.566], [8.962, 9.887, 20.169], [0.054, 8.177, 18.274], [2.187, 1.433, 17.605], [6.237, 2.888, 19.963], [0.932, 2.898, 17.825], [10.203, 9.987, 11.244], [8.968, 0.508, 14.121], [7.485, 2.886, 21.552], [3.393, 8.139, 21.982], [4.824, 4.641, 20.446], [3.641, 4.791, 16.691], [6.439, 6.347, 17.823], [0.99, 2.883, 19.984], [3.708, 2.89, 20.167], [9.05, 8.2, 16.667], [9.374, 9.363, 13.134], [2.677, 6.675, 16.887], [4.823, 8.143, 20.444], [4.825, 1.141, 20.446], [10.317, 6.443, 16.365], [0.949, 8.14, 21.943], [8.631, 4.636, 21.984], [10.073, 2.925, 16.284], [10.078, 8.139, 20.468], [7.476, 4.512, 17.758], [10.196, 1.21, 18.327], [0.745, 8.332, 13.191], [0.949, 1.14, 21.943], [8.635, 1.135, 21.984], [7.446, 2.139, 16.411], [8.963, 6.388, 20.174], [3.392, 4.64, 21.981], [5.467, 9.523, 16.013], [1.856, 10.071, 14.997], [5.66, 3.056, 14.373], [0.947, 8.579, 11.075], [3.499, 1.469, 16.264], [0.769, 4.012, 12.92], [1.941, 4.265, 15.543], [3.038, 8.418, 14.549], [6.437, 6.175, 14.866], [5.542, 0.102, 14.42], [0.085, 9.979, 16.198], [10.165, 6.675, 14.346], [8.93, 9.033, 10.157]]}, "structure_after_r2SCAN": {"cell_angstrom": [10.5, 10.5, 27.0], "elements": "Si Si Si O O Si O Si O O O O O Si O Si O Si O O O Si O O Si O O O O O Si Si Si O Si Si O Si O O O O Si O Si O O O O O Si Si O O O Si Si O O O Si O O Si O O O O O O O O Hf O O O Hf O O O O O O O O O O O Hf Hf O O O O Hf O Hf Hf Hf Hf Hf O O O O Hf O Hf O Hf Hf O O O O Hf O O Hf O Hf Hf Hf O O Hf Hf O Hf Hf O O O O Hf O O O O O O O O O Li Li Li Li O O O Li Li O Li Li", "tags": "100000100111101010100010000011111100110000011010001111111110111101101000122212212212222111111221112121211212122211211122211221112212212111221221111111111111", "positions_angstrom": [[1.606, 4.552, 13.648], [4.351, 6.326, 8.598], [2.448, 8.462, 7.749], [2.838, 4.144, 5.909], [7.627, 9.33, 5.051], [5.653, 1.527, 7.498], [5.526, 0.373, 8.614], [7.677, 0.293, 5.745], [6.146, 0.677, 6.179], [9.993, 2.092, 11.78], [7.773, 8.757, 11.724], [3.895, 6.512, 10.124], [2.043, 6.077, 13.286], [7.079, 5.138, 5.851], [8.893, 1.087, 9.52], [1.261, 4.443, 6.158], [2.138, 3.459, 10.058], [0.442, 7.311, 6.099], [4.504, 9.21, 10.379], [1.574, 8.473, 6.365], [0.241, 3.421, 5.357], [9.214, 2.897, 5.674], [7.853, 6.307, 12.56], [8.537, 1.519, 5.014], [8.112, 7.9, 5.681], [5.745, 7.101, 8.439], [7.882, 7.853, 7.302], [10.353, 6.924, 7.55], [10.078, 4.051, 10.12], [2.772, 3.487, 13.286], [0.342, 7.206, 9.102], [10.094, 1.017, 10.607], [7.204, 7.266, 11.429], [1.22, 5.974, 9.715], [7.291, 6.694, 8.291], [4.309, 4.074, 6.587], [4.417, 1.5, 13.566], [2.857, 1.797, 13.43], [3.362, 9.729, 8.097], [4.557, 2.524, 6.899], [8.149, 4.062, 5.289], [8.451, 0.153, 7.163], [8.473, 1.536, 8.031], [9.821, 7.759, 10.135], [4.197, 10.352, 9.303], [7.405, 5.312, 7.443], [1.457, 8.423, 9.022], [3.285, 7.091, 7.663], [7.002, 2.208, 8.101], [9.685, 7.836, 5.247], [4.212, 7.778, 11.082], [9.747, 3.668, 11.68], [7.563, 6.684, 9.919], [2.222, 1.403, 11.964], [8.184, 3.879, 11.979], [7.494, 4.791, 13.137], [1.948, 7.683, 13.214], [0.951, 1.17, 9.74], [8.42, 4.692, 14.457], [4.376, 4.826, 8.022], [2.245, 1.875, 10.434], [5.599, 7.364, 11.811], [2.001, 1.173, 14.618], [0.997, 4.418, 9.393], [0.984, 4.418, 7.778], [3.564, 1.237, 9.8], [2.862, 8.084, 11.921], [9.368, 2.627, 7.272], [5.971, 4.669, 13.519], [7.318, 6.586, 5.116], [1.026, 5.926, 5.521], [5.529, 4.662, 5.661], [0.537, 10.176, 17.813], [3.041, 6.412, 20.086], [5.528, 1.166, 21.846], [3.041, 9.912, 20.088], [5.538, 2.988, 17.62], [5.57, 6.412, 19.889], [0.323, 6.408, 19.91], [4.344, 4.748, 18.256], [5.527, 4.664, 21.843], [2.728, 1.158, 21.906], [4.879, 1.123, 18.132], [7.968, 8.16, 21.909], [0.282, 4.659, 21.866], [5.528, 8.169, 21.839], [8.297, 2.905, 20.094], [7.484, 10.155, 16.734], [5.775, 9.788, 17.739], [3.402, 8.197, 16.299], [4.425, 8.143, 18.196], [9.546, 4.636, 18.24], [4.48, 6.325, 16.09], [5.57, 9.919, 19.885], [1.58, 6.409, 21.489], [8.51, 8.206, 14.564], [0.392, 6.254, 17.814], [8.313, 4.563, 16.455], [9.415, 1.157, 20.389], [8.631, 1.132, 15.928], [6.821, 9.91, 21.474], [2.109, 9.496, 16.919], [0.324, 9.91, 19.908], [4.16, 3.203, 16.184], [1.595, 4.479, 17.939], [1.579, 2.908, 21.489], [7.148, 6.447, 16.176], [9.412, 4.657, 20.392], [6.99, 8.081, 18.049], [6.82, 6.41, 21.476], [1.579, 9.909, 21.49], [8.297, 9.908, 20.092], [-0.586, 8.18, 18.151], [1.629, 1.415, 17.655], [5.572, 2.908, 19.886], [0.356, 2.868, 17.807], [10.001, 10.121, 11.353], [8.513, 0.546, 14.05], [6.82, 2.906, 21.475], [2.728, 8.159, 21.905], [4.159, 4.662, 20.37], [3.035, 4.862, 16.582], [5.812, 6.396, 17.744], [0.325, 2.904, 19.907], [3.043, 2.911, 20.09], [8.435, 8.15, 16.557], [9.1, 9.401, 13.124], [2.075, 6.754, 16.952], [4.158, 8.163, 20.368], [4.16, 1.162, 20.369], [9.638, 6.32, 16.284], [0.284, 8.161, 21.866], [7.966, 4.656, 21.907], [9.694, 2.914, 16.168], [9.413, 8.16, 20.391], [6.833, 4.628, 17.879], [9.568, 1.195, 18.24], [0.447, 8.302, 13.07], [0.284, 1.161, 21.866], [7.97, 1.156, 21.908], [7.136, 2.577, 16.418], [8.298, 6.409, 20.097], [2.727, 4.661, 21.904], [4.91, 9.525, 15.967], [1.394, 9.986, 15.05], [4.878, 3.26, 13.935], [0.752, 8.779, 11.019], [2.956, 1.454, 16.256], [0.229, 4.367, 12.775], [1.533, 4.509, 15.255], [2.643, 8.389, 14.466], [5.81, 6.134, 14.706], [5.109, 0.064, 14.373], [-0.474, 10.033, 16.101], [9.311, 6.468, 14.22], [8.741, 9.208, 10.115]]}, "run_times": ["melt and quench of 2 cells with the learned potential PET-MAD, 64 runs (156 atoms): 1,979 to 5,468 s each on 4 vCPUs (AMD EPYC, Intel Xeon).", "r²SCAN relaxation, 126 runs (156 atoms): 79 to 797 s each on 16 vCPUs (AMD EPYC, Intel Xeon).", "HSE06 single point, 4 runs (156 atoms): 360 to 636 s each on 16 vCPUs (AMD EPYC, Intel Xeon)."]}